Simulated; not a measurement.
{"formula": "Ag7PbP3S12", "space_group": "P2_1/c", "property": "relaxed structure and ground state", "method": {"name": "vdW-DF2", "program": "VASP 6.6.1", "in_general": "The crystal is relaxed with density functional theory in VASP, a plane-wave PAW code, using vdW-DF2, a nonlocal van der Waals functional, with spin. DFT starts from a learned potential's guess (PET-MAD or PET-OMat) where that lies near the starting structure, and from the starting structure too where the guess goes far. A few collinear magnetic orders are tried wherever a moment survives, and the relaxation keeps the starting symmetry unless such an order lowers it. All this is at 0 K, for perfectly ordered crystals, without zero-point energy, spin–orbit coupling or a Hubbard U. VASP gives the energies, forces and stresses, and our own optimiser moves the atoms and the cell, with the stress corrected for the finite cutoff.", "caveats": ["Spin–orbit coupling, which is left out, may narrow this gap. In our tests on 186 insulators with lead, pooled over methods from PBE and r²SCAN to hybrids and G₀W₀, it took 0.3 eV off the gap in the median, and up to 1.4."]}, "structure": {"cell": {"a": 11.388, "b": 10.343, "c": 22.326, "beta": 119.56}, "sites": [["Ag", "4e", 0.0211, 0.109, 0.4195], ["Ag", "4e", 0.0395, 0.609, 0.5675], ["Ag", "4e", 0.3055, 0.1131, 0.2397], ["Ag", "4e", 0.3382, 0.6201, 0.0878], ["Ag", "4e", 0.3597, 0.6529, 0.9164], ["Ag", "4e", 0.3798, 0.5092, 0.5329], ["Ag", "4e", 0.39, 0.1072, 0.7594], ["Pb", "4e", 0.0764, 0.5385, 0.2906], ["P", "4e", 0.0325, 0.7476, 0.4188], ["P", "4e", 0.3168, 0.7431, 0.7326], ["P", "4e", 0.3313, 0.2489, 0.4049], ["S", "4e", 0.0759, 0.2412, 0.6892], ["S", "4e", 0.1, 0.2517, 0.0427], ["S", "4e", 0.1211, 0.2426, 0.3496], ["S", "4e", 0.139, 0.5663, 0.437], ["S", "4e", 0.176, 0.6011, 0.9557], ["S", "4e", 0.2012, 0.7152, 0.7818], ["S", "4e", 0.2449, 0.5847, 0.1718], ["S", "4e", 0.2851, 0.5882, 0.6638], ["S", "4e", 0.3816, 0.0714, 0.8733], ["S", "4e", 0.3996, 0.2506, 0.0106], ["S", "4e", 0.4098, 0.0911, 0.3752], ["S", "4e", 0.4801, 0.2466, 0.1946]], "relaxed_in": "vdW-DF2", "starting_structure": "a measured one from the Crystallography Open Database", "before_relaxation": {"space_group": "P2_1/c", "cell": {"a": 10.74, "b": 9.899, "c": 21.078, "beta": 118.68}, "sites": [["Ag", "4e", 0.0198, 0.1054, 0.4298], ["Ag", "4e", 0.0321, 0.6089, 0.5712], ["Ag", "4e", 0.3215, 0.1099, 0.2414], ["Ag", "4e", 0.3365, 0.6953, 0.0858], ["Ag", "4e", 0.3581, 0.6426, 0.9187], ["Ag", "4e", 0.3824, 0.5097, 0.5307], ["Ag", "4e", 0.3886, 0.1053, 0.7566], ["Pb", "4e", 0.0662, 0.5434, 0.2809], ["P", "4e", 0.0272, 0.7434, 0.417], ["P", "4e", 0.3133, 0.7493, 0.732], ["P", "4e", 0.3305, 0.2486, 0.4052], ["S", "4e", 0.0863, 0.2434, 0.6935], ["S", "4e", 0.1126, 0.2418, 0.0444], ["S", "4e", 0.115, 0.2376, 0.3516], ["S", "4e", 0.1424, 0.567, 0.4332], ["S", "4e", 0.173, 0.6031, 0.9599], ["S", "4e", 0.1973, 0.7095, 0.7837], ["S", "4e", 0.2389, 0.5788, 0.1696], ["S", "4e", 0.286, 0.5947, 0.66], ["S", "4e", 0.3788, 0.0693, 0.8726], ["S", "4e", 0.4021, 0.2494, 0.0137], ["S", "4e", 0.4211, 0.092, 0.3771], ["S", "4e", 0.4795, 0.2376, 0.1927]]}}, "values": {"volume_Å3_per_atom": 24.86, "density_g_per_cm3": 4.18, "formation_energy_eV_per_atom": -0.275, "band_gap_eV": 1.46, "least_direct_gap_eV": 1.46, "magnetic_order": "none"}, "measured": ["The calculation began from the structure of COD 4344998 (Fan et al., Inorganic Chemistry, 2017, doi:10.1021/acs.inorgchem.6b02667)."], "notes_on_the_results": {"notes": ["Relaxed Ag₇PbP₃S₁₂: space group P2_1/c, 92 atoms in the primitive cell, 24.86 Å³ per atom, 4.18 g/cm³", "Neighbours: Ag1 and Ag3 have 4 S at 2.62 to 2.97 Å and 1 Ag at 3.01 to 3.04 Å [AgS₄ tetrahedron, uneven bonds, angles 91 to 121°]. Ag2 has 3 S (1 at 2.56, 1 at 2.63 and 1 at 2.69 Å) and 1 Ag at 3.04 Å [AgS₃, flat, with angles of 104, 118 and 138°]. Ag4 has 3 S (1 at 2.58 and 2 at 2.60 Å) [AgS₃ trigonal plane]. Ag5 has 4 S at 2.60 to 2.84 Å [AgS₄, with angles of 89 to 128°]. Ag6 has 3 S (1 at 2.56, 1 at 2.58 and 1 at 2.76 Å) [AgS₃, flat, with angles of 103, 104 and 152°]. Ag7 has 4 S (3 at 2.62 to 2.70 and 1 at 3.23 Å) and 1 Ag at 3.01 Å [AgS₄, with angles of 71 to 146°; 1 more S at 3.41 Å]. Pb has 6 S at 2.97 to 3.52 Å [1 more S at 3.67 Å]. P1, P2 and P3 have 4 S at 2.07 to 2.16 Å. S1 and S6 have 1 P at 2.10 to 2.11 Å, 1 Ag at 2.71 to 2.73 Å and 1 Pb at 2.97 to 3.03 Å. S2 and S10 have 1 P at 2.07 to 2.09 Å and 2 Ag at 2.60 to 2.83 Å. S3 has 1 P at 2.08 Å, 1 Ag at 2.72 Å (P–S–Ag 111°) and 2 Pb at 3.27 and 3.52 Å. S4 and S9 have 1 P at 2.16 Å, 2 Ag at 2.56 to 2.69 Å and 1 Pb at 3.00 to 3.23 Å. S5, S7 and S11 have 1 P at 2.11 to 2.14 Å and 3 Ag at 2.58 to 2.84 Å. S8 has 1 P at 2.12 Å and 3 Ag (1 at 2.56, 1 at 2.62 and 1 at 3.23 Å). S12 has 1 P at 2.07 Å and 2 Ag at 2.63 and 2.97 Å. The shortest Ag–P distance is 3.55 Å and Pb–P 3.81 Å.", "DFT ends in this structure both from the starting structure and from a learned potential's guess.", "Formation energy: −0.275 eV per atom, from fcc Ag (space group Fm-3m), fcc Pb (space group Fm-3m), black P (space group Cmce; measured enthalpies usually start from red P or else from white P, which lies higher) and orthorhombic S₈ (space group Fddd).", "Magnetism: no moments survive from a start with parallel spins.", "Band gap (vdW-DF2): 1.46 eV, direct, at Γ. Spin–orbit coupling, which is left out, may narrow this gap. In our tests on 186 insulators with lead, pooled over methods from PBE and r²SCAN to hybrids and G₀W₀, it took 0.3 eV off the gap in the median, and up to 1.4."]}, "run_times": {"this_calculation": ["The learned potential PET-MAD, first guess at the structure, which DFT may not use (92 atoms): 18 s on 4 vCPUs (Intel Xeon).", "VASP, vdW-DF2 single point, 2 runs (92 atoms, 4 k-points, spin-polarised, light settings): 24 to 37 min each on 32 vCPUs.", "The learned potential PET-OMat, finite-difference Hessian to precondition DFT's relaxation, 5 runs (92 atoms): 24 to 52 s each on 4 vCPUs, summing to 2.8 min.", "VASP, vdW-DF2 relaxation, 5 runs (92 atoms): from 65 min (2 k-points, 3 steps) to 4.0 h (4 k-points, 11 steps) on 32 vCPUs, summing to 13 h.", "VASP, vdW-DF2 single point with band energies (92 atoms, 4 k-points, bands at 43 k-points): 3.0 h on 32 vCPUs (AMD EPYC).", "Together these used 556 vCPU-hours."]}}